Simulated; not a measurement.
{"series": "dissociative adsorption, as the face changes (reaction: GeH₃C₄H₉(g) → GeH₂C₄H₉* + H*; crystal: Si; cover of the other sites: H)", "what_changes": "the face", "about": "These values are gathered from the members' own records, and the series may have further members that aren't given here. A pair of members is compared in the methods that have both. The methods disagree on it if two put it in opposite orders, each by more than any stated margin, and it's otherwise too close to tell if one is within that margin. Signs are counted likewise. A percentage is null where the mean size is within the margin. Agreement between methods doesn't show that they're right.", "quantities": [{"quantity": "the barrier from the lowest earlier minimum on the surface to the saddle, in eV"}, {"quantity": "the largest rise on the whole way from the reactants to the products, any desorption included, in eV"}, {"quantity": "the saddle's energy from the gas, in eV", "methods_and_checks": [{"for": ["(001)-2×1 with rebonded SB steps, at two neighbouring rebonded atoms at a step's foot (bare Si and bare Si)"], "about": "Plane-wave PAW DFT on slabs in the DFT code, with no zero-point terms. A learned potential proposed the structures, r²SCAN+rVV10 converged them, and any other method is a single point on those. This sort of step missed our check against measurements. Against 3 measured activation energies of hydrides' and HCl's sticking on Si(001) and Ge(001), with zero-point terms added and the lowest of our mechanisms for each, r²SCAN+rVV10 was off by 0.33 eV on average (98% of their mean size), and too low in each. On the same structures the error was 0.26 eV (77%) in HSE06-D3(BJ), 0.21 eV (62%) in rev-vdW-DF2, 0.19 eV (57%) in RPBE. An apparent activation energy of sticking is only a rough measure of the saddle's energy from the gas. RPBE has no dispersion term, so can put a state that dispersion binds, as it does a large adsorbed molecule, far too high. The methods' agreement is therefore also counted without it."}, {"for": ["(110), at two bonded surface atoms (bare Si and bare Si)"], "about": "Plane-wave PAW DFT on slabs in the DFT code, with no zero-point terms. A learned potential proposed the structures, r²SCAN+rVV10 converged them, and any other method is a single point on those. This sort of step missed our check against measurements. Against 3 measured activation energies of hydrides' and HCl's sticking on Si(001) and Ge(001), with zero-point terms added and the lowest of our mechanisms for each, r²SCAN+rVV10 was off by 0.33 eV on average (98% of their mean size), and too low in each. On the same structures the error was 0.26 eV (77%) in HSE06-D3(BJ), 0.21 eV (62%) in rev-vdW-DF2, 0.19 eV (57%) in RPBE. An apparent activation energy of sticking is only a rough measure of the saddle's energy from the gas. RPBE has no dispersion term, so can put a state that dispersion binds, as it does a large adsorbed molecule, far too high. The methods' agreement is therefore also counted without it. A value “on a cluster” is a hybrid's on the slab, corrected to the named method on a cluster that is cut from it, and so isn't independent of that hybrid's."}], "members": [{"member": "(001)-2×1 with rebonded SB steps, at two neighbouring rebonded atoms at a step's foot (bare Si and bare Si)", "note": "Its own record lists a doubt. Its saddle is very loose, or another motion's.", "r²SCAN+rVV10": -0.45, "HSE06-D3(BJ)": -0.59, "rev-vdW-DF2": -0.68, "RPBE": 0.05}, {"member": "(110), at two bonded surface atoms (bare Si and bare Si)", "note": "Its own record lists a doubt.", "r²SCAN+rVV10": -0.2, "CCSD(T) on a cluster": 0.06, "HSE06-D3(BJ)": -0.23, "rev-vdW-DF2": -0.22, "RPBE": 0.61, "ωB97M-V on a cluster": 0.07}], "agreement": {"margin": 0.03, "all methods but RPBE and CCSD(T) on a cluster and ωB97M-V on a cluster": {"on_each_member's_sign": {"agree": 2, "disagree": 0}, "on_each_pair's_order": {"agree": 1, "disagree": 0}}, "all methods": {"on_each_member's_sign": {"agree": 0, "disagree": 2}, "on_each_pair's_order": {"agree": 1, "disagree": 0}}, "HSE06-D3(BJ) against r²SCAN+rVV10": {"on_each_member's_sign": {"agree": 2, "disagree": 0}, "on_each_pair's_order": {"agree": 1, "disagree": 0}, "mean_difference": -0.085, "mean_absolute_difference_as_percent_of_the_mean_size": 26.2, "mean_absolute_difference_in_changes_between_members_as_percent_of_their_mean_size": 44.0}, "rev-vdW-DF2 against r²SCAN+rVV10": {"on_each_member's_sign": {"agree": 2, "disagree": 0}, "on_each_pair's_order": {"agree": 1, "disagree": 0}, "mean_difference": -0.125, "mean_absolute_difference_as_percent_of_the_mean_size": 38.5, "mean_absolute_difference_in_changes_between_members_as_percent_of_their_mean_size": 84.0}, "RPBE against r²SCAN+rVV10": {"on_each_member's_sign": {"agree": 0, "disagree": 2}, "on_each_pair's_order": {"agree": 1, "disagree": 0}, "mean_difference": 0.655, "mean_absolute_difference_as_percent_of_the_mean_size": 201.5, "mean_absolute_difference_in_changes_between_members_as_percent_of_their_mean_size": 124.0}}}, {"quantity": "the adsorption energy, in eV", "methods_and_checks": [{"for": ["(001)-2×1 with rebonded SB steps, at two neighbouring rebonded atoms at a step's foot (bare Si and bare Si)"], "about": "Plane-wave PAW DFT on slabs in the DFT code, with no zero-point terms. A learned potential proposed the structures, r²SCAN+rVV10 converged them, and any other method is a single point on those. This sort of step missed our check against measurements. Against 3 measured activation energies of hydrides' and HCl's sticking on Si(001) and Ge(001), with zero-point terms added and the lowest of our mechanisms for each, r²SCAN+rVV10 was off by 0.33 eV on average (98% of their mean size), and too low in each. On the same structures the error was 0.26 eV (77%) in HSE06-D3(BJ), 0.21 eV (62%) in rev-vdW-DF2, 0.19 eV (57%) in RPBE. An apparent activation energy of sticking is only a rough measure of the saddle's energy from the gas. RPBE has no dispersion term, so can put a state that dispersion binds, as it does a large adsorbed molecule, far too high. The methods' agreement is therefore also counted without it."}, {"for": ["(110), at two bonded surface atoms (bare Si and bare Si)"], "about": "Plane-wave PAW DFT on slabs in the DFT code, with no zero-point terms. A learned potential proposed the structures, r²SCAN+rVV10 converged them, and any other method is a single point on those. This sort of step missed our check against measurements. Against 3 measured activation energies of hydrides' and HCl's sticking on Si(001) and Ge(001), with zero-point terms added and the lowest of our mechanisms for each, r²SCAN+rVV10 was off by 0.33 eV on average (98% of their mean size), and too low in each. On the same structures the error was 0.26 eV (77%) in HSE06-D3(BJ), 0.21 eV (62%) in rev-vdW-DF2, 0.19 eV (57%) in RPBE. An apparent activation energy of sticking is only a rough measure of the saddle's energy from the gas. RPBE has no dispersion term, so can put a state that dispersion binds, as it does a large adsorbed molecule, far too high. The methods' agreement is therefore also counted without it. A value “on a cluster” is a hybrid's on the slab, corrected to the named method on a cluster that is cut from it, and so isn't independent of that hybrid's."}], "members": [{"member": "(001)-2×1 with rebonded SB steps, at two neighbouring rebonded atoms at a step's foot (bare Si and bare Si)", "note": "Its own record lists a doubt.", "r²SCAN+rVV10": -0.6, "HSE06-D3(BJ)": -0.78, "rev-vdW-DF2": -0.82, "RPBE": 0.04}, {"member": "(110), at two bonded surface atoms (bare Si and bare Si)", "note": "Its own record lists a doubt.", "r²SCAN+rVV10": -0.68, "CCSD(T) on a cluster": -0.65, "HSE06-D3(BJ)": -0.81, "rev-vdW-DF2": -0.65, "RPBE": 0.2, "ωB97M-V on a cluster": -0.72}], "agreement": {"margin": 0.03, "all methods but RPBE and CCSD(T) on a cluster and ωB97M-V on a cluster": {"on_each_member's_sign": {"agree": 2, "disagree": 0}, "on_each_pair's_order": {"agree": 0, "disagree": 1}}, "all methods": {"on_each_member's_sign": {"agree": 0, "disagree": 2}, "on_each_pair's_order": {"agree": 0, "disagree": 1}}, "HSE06-D3(BJ) against r²SCAN+rVV10": {"on_each_member's_sign": {"agree": 2, "disagree": 0}, "on_each_pair's_order": {"agree": 0, "disagree": 0, "too_close_to_tell": 1}, "mean_difference": -0.155, "mean_absolute_difference_as_percent_of_the_mean_size": 24.2, "mean_absolute_difference_in_changes_between_members_as_percent_of_their_mean_size": 62.5}, "rev-vdW-DF2 against r²SCAN+rVV10": {"on_each_member's_sign": {"agree": 2, "disagree": 0}, "on_each_pair's_order": {"agree": 0, "disagree": 1}, "mean_difference": -0.095, "mean_absolute_difference_as_percent_of_the_mean_size": 19.5, "mean_absolute_difference_in_changes_between_members_as_percent_of_their_mean_size": 312.5}, "RPBE against r²SCAN+rVV10": {"on_each_member's_sign": {"agree": 0, "disagree": 2}, "on_each_pair's_order": {"agree": 0, "disagree": 1}, "mean_difference": 0.76, "mean_absolute_difference_as_percent_of_the_mean_size": 118.8, "mean_absolute_difference_in_changes_between_members_as_percent_of_their_mean_size": 300.0}}}, {"quantity": "the reaction energy, in eV", "methods_and_checks": [{"for": ["(001)-2×1 with rebonded SB steps, at two neighbouring rebonded atoms at a step's foot (bare Si and bare Si)"], "about": "Plane-wave PAW DFT on slabs in the DFT code, with no zero-point terms. A learned potential proposed the structures, r²SCAN+rVV10 converged them, and any other method is a single point on those. This sort of step missed our check against measurements. Against 3 measured activation energies of hydrides' and HCl's sticking on Si(001) and Ge(001), with zero-point terms added and the lowest of our mechanisms for each, r²SCAN+rVV10 was off by 0.33 eV on average (98% of their mean size), and too low in each. On the same structures the error was 0.26 eV (77%) in HSE06-D3(BJ), 0.21 eV (62%) in rev-vdW-DF2, 0.19 eV (57%) in RPBE. An apparent activation energy of sticking is only a rough measure of the saddle's energy from the gas. RPBE has no dispersion term, so can put a state that dispersion binds, as it does a large adsorbed molecule, far too high. The methods' agreement is therefore also counted without it."}, {"for": ["(110), at two bonded surface atoms (bare Si and bare Si)"], "about": "Plane-wave PAW DFT on slabs in the DFT code, with no zero-point terms. A learned potential proposed the structures, r²SCAN+rVV10 converged them, and any other method is a single point on those. This sort of step missed our check against measurements. Against 3 measured activation energies of hydrides' and HCl's sticking on Si(001) and Ge(001), with zero-point terms added and the lowest of our mechanisms for each, r²SCAN+rVV10 was off by 0.33 eV on average (98% of their mean size), and too low in each. On the same structures the error was 0.26 eV (77%) in HSE06-D3(BJ), 0.21 eV (62%) in rev-vdW-DF2, 0.19 eV (57%) in RPBE. An apparent activation energy of sticking is only a rough measure of the saddle's energy from the gas. RPBE has no dispersion term, so can put a state that dispersion binds, as it does a large adsorbed molecule, far too high. The methods' agreement is therefore also counted without it. A value “on a cluster” is a hybrid's on the slab, corrected to the named method on a cluster that is cut from it, and so isn't independent of that hybrid's."}], "members": [{"member": "(001)-2×1 with rebonded SB steps, at two neighbouring rebonded atoms at a step's foot (bare Si and bare Si)", "note": "Its own record lists a doubt.", "r²SCAN+rVV10": -2.82, "HSE06-D3(BJ)": -3.01, "rev-vdW-DF2": -2.82, "RPBE": -2.04}, {"member": "(110), at two bonded surface atoms (bare Si and bare Si)", "note": "Its own record lists a doubt.", "r²SCAN+rVV10": -2.69, "HSE06-D3(BJ)": -2.81, "rev-vdW-DF2": -2.47, "RPBE": -1.64}], "agreement": {"margin": 0.03, "all methods but RPBE": {"on_each_member's_sign": {"agree": 2, "disagree": 0}, "on_each_pair's_order": {"agree": 1, "disagree": 0}}, "all methods": {"on_each_member's_sign": {"agree": 2, "disagree": 0}, "on_each_pair's_order": {"agree": 1, "disagree": 0}}, "HSE06-D3(BJ) against r²SCAN+rVV10": {"on_each_member's_sign": {"agree": 2, "disagree": 0}, "on_each_pair's_order": {"agree": 1, "disagree": 0}, "mean_difference": -0.155, "mean_absolute_difference_as_percent_of_the_mean_size": 5.6, "mean_absolute_difference_in_changes_between_members_as_percent_of_their_mean_size": 53.8}, "rev-vdW-DF2 against r²SCAN+rVV10": {"on_each_member's_sign": {"agree": 2, "disagree": 0}, "on_each_pair's_order": {"agree": 1, "disagree": 0}, "mean_difference": 0.11, "mean_absolute_difference_as_percent_of_the_mean_size": 4.0, "mean_absolute_difference_in_changes_between_members_as_percent_of_their_mean_size": 169.2}, "RPBE against r²SCAN+rVV10": {"on_each_member's_sign": {"agree": 2, "disagree": 0}, "on_each_pair's_order": {"agree": 1, "disagree": 0}, "mean_difference": 0.915, "mean_absolute_difference_as_percent_of_the_mean_size": 33.2, "mean_absolute_difference_in_changes_between_members_as_percent_of_their_mean_size": 207.7}}}]}